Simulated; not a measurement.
{"formula": "Mg2Rh3Al9", "space_group": "C2/c", "property": "plasma frequency and Fermi velocity", "method": {"name": "r²SCAN", "program": "The DFT code and BoltzTraP2 26.3.1", "known_error": "In our tests on 28 metals, its plasma frequencies missed the measured ones by 13% in the median and were mostly too high, most of all in the magnets Fe and FeSn, at 1.7 and 2.6 times the measured."}, "notes": ["BoltzTraP2 interpolated the bands from 2646 irreducible k-points. The sums over the Fermi surface are at 300 K, without spin–orbit coupling. The plasma frequency is Drude's, unscreened. All electrons are taken to have one mean free path λ, which isn't calculated. Correlations that make electrons heavier are left out."], "structure": {"cell": {"a": 12.834, "b": 7.419, "c": 10.256, "beta": 113.59}, "sites": [["Mg", "8f", 0.1656, 0.0837, 0.2501], ["Rh", "4c", 0.25, 0.25, 0], ["Rh", "8f", 0.0863, 0.2394, 0.4977], ["Al", "4e", 0, 0.3684, 0.25], ["Al", "8f", 0.0597, 0.0859, 0.9287], ["Al", "8f", 0.1026, 0.4176, 0.0596], ["Al", "8f", 0.108, 0.3103, 0.7475], ["Al", "8f", 0.2262, 0.4177, 0.4281]], "relaxed_in": "r²SCAN", "starting_structure": "a calculated one from the Alexandria database"}, "values": {"plasma_frequency_eV": 3.38, "rms_fermi_velocity_1e5_m_per_s": 4.6, "resistivity_times_mean_free_path_1e-16_ohm_m2": 21.9, "lowest_plasma_frequency_eV": 2.35, "highest_plasma_frequency_eV": 3.89, "resistivity_times_mean_free_path_along_best_axis_1e-16_ohm_m2": 17.9, "resistivity_times_mean_free_path_along_worst_axis_1e-16_ohm_m2": 38.2}, "ground_state": {"method": "r²SCAN", "program": "dft", "energy_above_hull_meV_per_atom": 28, "magnetic_order": "none"}, "notes_on_the_results": {"notes": ["The plasma frequency is 3.89 eV at 8° from a, 3.69 along b and 2.35 at 8° from the normal to the ab plane, with a root mean square of 3.38. On their own k-mesh, these sums have 0.33 states per eV and atom at the Fermi level.", "The resistivity times λ is 17.9 × 10⁻¹⁶ Ω m² at 11° from a, 18.3 along b and 38.2 at 11° from the normal to the ab plane, with a harmonic mean of 21.9."]}, "run_times": {"this_property": ["r²SCAN single point with band energies, 13 runs (28 atoms, 108 k-points): from 18 s (bands at 140 k-points) to 49 s (bands at 661 k-points) on 16 vCPUs, summing to 8.1 min.", "BoltzTraP2, band interpolation and Boltzmann transport, 5 runs (28 atoms, 10 bands): from 5 s (60 irreducible k-points) to 54 s (2,646 irreducible k-points) on 4 vCPUs (AMD EPYC), summing to 81 s.", "Together these used 2.2 vCPU-hours."]}}